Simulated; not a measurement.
{"formula": "Sr2Pd3CuSn4", "space_group": "P-4m2", "property": "orbital make-up of the electronic states", "method": {"name": "r²SCAN, with Löwdin's projections of the states", "program": "our DFT code", "known_error": "In our tests on 61 crystals, our DFT code and VASP agreed within 0.05 eV on a centre and 1 point on a share nine times in ten, but another choice of orbitals often changes a share by 10 to 60% of itself, and typically moves a centre by 0.1 eV, or by 0.3 for an early metal's d and 0.7 for a metal's p."}, "notes": ["Our DFT code projects the states on free atoms' orbitals, made orthogonal by Löwdin's method, and our own script averages over energy, so counts and shares are approximate.", "A shell's centre is the mean energy of the middle 80% of its filled states, over all its element's atoms, and its marks are the means around their 10% and 90% points. Its count includes its share of the bonds, so a formally empty shell has one too.", "Energies are from the Fermi level, and states are counted down to −12 eV, or −17 for Sn 5s and Sn 5p. A shell may have gaps between its marks, so its centre is a mean and needn't be a level. Weight in a distant band can pull a mark far out, and the centre too.", "Densities of states are of both spins, and are converged to about 5%, except beside narrow peaks and in dips. Those at the Fermi level are averaged over about 0.1 eV, so beside a steep edge they take in its tail.", "The rest of the states lies in shells that aren't named, such as most elements' outer s, or in no orbital, as between the atoms. Most metals' empty p shells aren't projected on, so their neighbours' counts and shares take in part of that weight.", "The empty d shell of Sr is projected on for the shares, and not for the counts.", "The d shell of Sr is wide enough to take in part of the neighbours' states, so its weight at the Fermi level can be too high.", "These states are calculated without spin–orbit coupling, which would split Sn 5p."], "structure": {"cell": {"a": 4.616, "c": 10.808}, "sites": [["Sr", "2g", 0, 0.5, 0.243], ["Pd", "1a", 0, 0, 0], ["Pd", "2g", 0, 0.5, 0.6321], ["Cu", "1b", 0.5, 0.5, 0], ["Sn", "1c", 0.5, 0.5, 0.5], ["Sn", "1d", 0, 0, 0.5], ["Sn", "2g", 0, 0.5, 0.8799]], "relaxed_in": "r²SCAN", "starting_structure": "a calculated one from the Alexandria database"}, "values": {"filled_shells": {"Pd 4d": {"electrons_per_atom": 9.4, "centre_eV": -3.31, "lower_mark_eV": -4.5, "upper_mark_eV": -2.0}, "Cu 3d": {"electrons_per_atom": 9.8, "centre_eV": -3.06, "lower_mark_eV": -3.8, "upper_mark_eV": -2.4}, "Sn 5s": {"electrons_per_atom": 1.5, "centre_eV": -7.48, "lower_mark_eV": -9.3, "upper_mark_eV": -2.1}, "Sn 5p": {"electrons_per_atom": 3.0, "centre_eV": -2.71, "lower_mark_eV": -5.4, "upper_mark_eV": -0.4}}, "states_at_the_fermi_level_per_eV_per_atom": 0.44, "mean_states_per_eV_per_atom_in_ranges_from_the_fermi_level": {"−1.5 to 0 eV": 0.51, "−0.3 to 0 eV": 0.47, "0 to 0.3 eV": 0.45, "0 to 1.5 eV": 0.38}, "shares_at_the_fermi_level_percent": {"Sn 5p": 49, "Sr 4d": 20, "Pd 4d": 16, "Sn 5s": 5, "Cu 3d": 3, "the rest": 7}, "states_at_the_fermi_level_per_eV_per_atom_of_its_element": {"Sr 4d": 0.45, "Pd 4d": 0.24, "Cu 3d": 0.13, "Sn 5s": 0.053, "Sn 5p": 0.54}}, "ground_state": {"method": "r²SCAN", "program": "our DFT code", "energy_above_hull_meV_per_atom": 16, "magnetic_order": "none"}, "notes_on_the_results": {"notes": ["Within 1.5 eV of the Fermi level the density of states, per eV and atom and averaged over about 0.1 eV, is highest (0.58) at the lower end of that range. Within 1.5 eV of the Fermi level it is lowest (0.28) at the upper end of that range."]}, "run_times": {"this_property": ["Our DFT code, r²SCAN single point with density of states, 2 runs (10 atoms, 256 k-points, 1,176-point k-mesh for the density of states): 36 to 41 s each on 16 vCPUs (AMD EPYC).", "Of these, the runs added for the analysis of the shells (methods run: r²SCAN) used 9.6 vCPU-minutes.", "Of these, the runs added for the analysis of the Fermi level (methods run: r²SCAN) used 11 vCPU-minutes.", "A calculation may also rest on runs that weren't added for it."]}}